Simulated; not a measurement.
{"material": "Au(111) on PdSi(111) (MnP structure)", "family": "metal films on silicides and a germanide", "design": {"metal": "Au(111)", "substrate": "PdSi(111)"}, "interface": "Au(111) on PdSi(111) (MnP structure)", "metal_structure": "fcc", "model": "A clean film on a clean face, at 0 K. It is strained to a common cell with at least six of its atoms to a layer, and never to a smaller one or a multiple of that, even where the two lattices match, so it usually meets the face at many different sites. The work of adhesion is the work to part them, or twice the metal's surface energy if that is less. The contact angle follows from it by the Young–Dupré equation.", "method": "r²SCAN+rVV10 with PAW at 450 eV, in the DFT code. The learned potential PET-MAD searched for the face's reconstruction and the film's placing, and DFT relaxed the lowest that it found, with the ceramic's lower half held and the film's outer layers rigid. There is no dipole correction. The metal's surface energy is for the film's own strain, by r²SCAN+rVV10, with its own PAW datasets and a smooth cutoff centred on 420 eV. The crystal was strained in the plane as the film is, and its planes' spacing was relaxed. A slab of eight such planes, with one cell in the plane and so no room to reconstruct, was relaxed along its normal, and counted from that crystal. Left free, its planes had moved sideways by under 0.5 Å. With no strain that method gives 1.21 J/m², against 1.22 at 450 eV in the DFT code. Each material's crystal, the ceramic's surface energy and an insulator's band edges were calculated once beforehand, and aren't among this design's timed runs. The crystals and edges are from the DFT code, and a surface energy whose method isn't given above is from the DFT code.", "check_against_measurements": {"summary": "No measurement of wetting was found for these crystals, so the values are unchecked. On insulating oxides and halides, the same method's changes were 0.73 J/m² off, against 0.84 for predicting none.", "properties": {}}, "caution": "Some of these results are doubtful; see the notes after them.", "work_of_adhesion_J_per_m2": 2.41, "work_to_part_J_per_m2": 2.41, "work_to_part_before_sides_relax_J_per_m2": 2.72, "work_to_part_by_PET_MAD_J_per_m2": 1.77, "given_back_as_sides_relax_J_per_m2": {"film": 0.22, "ceramic": 0.09}, "contact_angle_degrees": 42, "metal_surface_energy_J_per_m2": 1.39, "ceramic_surface_energy_mean_of_both_faces_J_per_m2": 1.53, "first_layer_above_highest_ceramic_atom_angstrom": 1.7, "first_layer_to_nearest_ceramic_atom": {"Au–Pd": {"least_angstrom": 2.62, "mean_angstrom": 2.83, "film_atoms": 17, "film_atoms_near_the_least": 15, "near_means_within_angstrom": 0.35}, "Au–Si": {"least_angstrom": 2.42, "mean_angstrom": 2.68, "film_atoms": 17, "film_atoms_near_the_least": 13, "near_means_within_angstrom": 0.35}}, "in_the_top_angstrom_of_a_cell_of_the_bare_face": "3 Pd and 3 Si", "area_angstrom2": 133.3, "film_principal_strains": [0.048, 0.0278], "angle_as_laid_between_film_shortest_in_plane_bond_and_face_shortest_repeat_degrees": 7.7, "k_mesh": [3, 2, 1], "crystals": ["PdSi is indexed in Pnma, with a = 5.577 Å, b = 3.423 Å, c = 6.132 Å, as DFT relaxed it. It started from the Crystallography Open Database's entry 1527349, which PET-MAD relaxed first."], "structure_relaxed_by_PET_MAD": {"cell_angstrom": [[-8.334, 6.791, 0.0], [-11.296, -6.791, 0.0], [0.0, 0.0, 29.249]], "elements": ["Pd", "Pd", "Pd", "Si", "Si", "Si", "Pd", "Pd", "Pd", "Si", "Si", "Si", "Si", "Si", "Si", "Pd", "Pd", "Pd", "Si", "Si", "Si", "Pd", "Pd", "Pd", "Pd", "Pd", "Pd", "Si", "Si", "Si", "Pd", "Pd", "Pd", "Si", "Si", "Si", "Si", "Si", "Si", "Pd", "Pd", "Pd", "Si", "Si", "Si", "Pd", "Pd", "Pd", "Pd", "Pd", "Pd", "Si", "Si", "Si", "Pd", "Pd", "Pd", "Si", "Si", "Si", "Si", "Si", "Si", "Pd", "Pd", "Pd", "Si", "Si", "Si", "Pd", "Pd", "Pd", "Pd", "Pd", "Pd", "Si", "Si", "Si", "Pd", "Pd", "Pd", "Si", "Si", "Si", "Si", "Si", "Si", "Pd", "Pd", "Pd", "Si", "Si", "Si", "Pd", "Pd", "Pd", "Au", "Au", "Au", "Au", "Au", "Au", "Au", "Au", "Au", "Au", "Au", "Au", "Au", "Au", "Au", "Au", "Au", "Au", "Au", "Au", "Au", "Au", "Au", "Au", "Au", "Au", "Au", "Au", "Au", "Au", "Au", "Au", "Au", "Au", "Au", "Au", "Au", "Au", "Au", "Au", "Au", "Au", "Au", "Au", "Au", "Au", "Au", "Au", "Au", "Au", "Au", "Au", "Au", "Au", "Au", "Au", "Au", "Au", "Au", "Au", "Au", "Au", "Au", "Au", "Au", "Au", "Au", "Au"], "positions_angstrom": [[-9.966, 3.592, 5.5], [-14.719, -3.199, 5.5], [-8.176, -3.199, 5.5], [-12.259, 2.995, 5.893], [-5.716, 2.995, 5.893], [-10.469, -3.795, 5.893], [-5.648, -2.023, 6.27], [-7.438, 4.768, 6.27], [-12.191, -2.023, 6.27], [-9.846, 5.844, 6.107], [-14.599, -0.947, 6.107], [-8.056, -0.947, 6.107], [-3.894, -0.324, 6.26], [-16.981, -0.324, 6.26], [-10.438, -0.324, 6.26], [-12.944, 0.726, 6.483], [-6.4, 0.726, 6.483], [-11.153, -6.065, 6.483], [-8.193, 2.385, 6.56], [-12.946, -4.406, 6.56], [-14.737, 2.385, 6.56], [-10.559, 1.803, 7.497], [-4.016, 1.803, 7.497], [-8.769, -4.987, 7.497], [-11.541, 4.532, 7.792], [-16.294, -2.258, 7.792], [-9.751, -2.258, 7.792], [-5.583, -2.695, 8.524], [-7.373, 4.095, 8.524], [-12.126, -2.695, 8.524], [-9.14, 5.825, 8.733], [-13.892, -0.966, 8.733], [-7.349, -0.966, 8.733], [-3.205, -0.075, 8.867], [-16.292, -0.075, 8.867], [-9.749, -0.075, 8.867], [-12.322, 0.869, 8.886], [-5.778, 0.869, 8.886], [-10.531, -5.921, 8.886], [-8.184, 1.796, 9.082], [-12.938, -4.995, 9.082], [-14.728, 1.796, 9.082], [-9.938, 3.502, 9.277], [-14.691, -3.289, 9.277], [-8.147, -3.289, 9.277], [-12.345, 3.022, 10.056], [-5.802, 3.022, 10.056], [-10.555, -3.769, 10.056], [-4.965, -1.041, 10.394], [-18.039, -1.038, 10.364], [-11.486, -1.033, 10.362], [-9.15, 5.285, 11.136], [-13.915, -1.524, 11.125], [-7.344, -1.503, 11.169], [-9.096, 0.236, 11.351], [-2.57, 0.224, 11.324], [-15.65, 0.236, 11.351], [-11.485, 1.145, 11.473], [-4.986, 1.136, 11.534], [-9.735, -5.651, 11.487], [-7.522, 2.098, 11.559], [-12.291, -4.701, 11.537], [-14.076, 2.104, 11.55], [-9.943, 2.974, 11.688], [-14.711, -3.831, 11.708], [-8.165, -3.82, 11.7], [-11.735, 4.682, 11.933], [-16.473, -2.115, 11.882], [-9.92, -2.097, 11.918], [-5.82, -2.58, 12.793], [-7.605, 4.246, 12.719], [-12.343, -2.548, 12.671], [-6.711, 0.264, 12.983], [-11.462, -6.573, 12.88], [-13.18, 0.18, 12.835], [-2.598, -0.337, 13.737], [-15.698, -0.345, 13.724], [-9.103, -0.355, 13.78], [-10.835, 1.355, 13.917], [-4.289, 1.361, 13.963], [-17.448, 1.351, 13.892], [-13.239, 2.235, 14.214], [-6.822, 2.315, 14.406], [-11.558, -4.595, 14.501], [-9.261, 3.152, 14.251], [-13.859, -3.813, 14.269], [-7.511, -3.691, 14.312], [-11.711, 4.102, 14.274], [-5.17, 4.128, 14.188], [-9.941, -2.72, 14.222], [-5.075, -0.878, 14.689], [-18.158, -0.898, 14.602], [-11.617, -0.937, 14.561], [-9.212, 5.422, 14.949], [-13.991, -1.522, 14.847], [-7.385, -1.45, 14.964], [-26.213, -5.639, 15.647], [-28.926, -5.841, 16.742], [-20.582, 0.826, 16.66], [-18.627, -1.69, 16.9], [-21.985, -2.24, 16.956], [-24.898, -2.274, 16.774], [-27.721, -3.273, 16.804], [-30.628, -3.369, 16.764], [-33.601, -3.604, 16.768], [-23.433, 0.34, 16.632], [-26.433, 0.223, 16.973], [-29.238, -0.137, 16.33], [-23.656, -7.557, 16.877], [-27.046, -8.095, 16.912], [-25.155, 2.719, 16.597], [-19.832, -4.264, 16.532], [-23.453, -4.709, 16.526], [-24.275, -5.896, 19.034], [-27.188, -6.279, 19.05], [-30.26, -6.73, 19.121], [-17.093, -2.349, 19.135], [-20.176, -2.741, 19.067], [-23.211, -3.224, 19.13], [-26.087, -3.545, 19.059], [-29.046, -3.994, 19.111], [-32.023, -4.319, 19.087], [-21.907, -0.297, 19.034], [-24.861, -0.692, 19.145], [-27.88, -1.14, 18.967], [-30.683, -1.534, 19.118], [-25.337, -8.654, 19.077], [-23.686, 2.071, 19.04], [-26.706, 1.798, 19.135], [-21.311, -5.522, 18.864], [-22.675, -6.591, 21.381], [-25.649, -6.99, 21.381], [-28.623, -7.39, 21.381], [-15.54, -2.996, 21.381], [-18.514, -3.395, 21.381], [-21.488, -3.794, 21.381], [-24.462, -4.194, 21.381], [-27.436, -4.593, 21.381], [-30.41, -4.993, 21.381], [-20.301, -0.998, 21.381], [-23.275, -1.398, 21.381], [-26.248, -1.797, 21.381], [-29.222, -2.197, 21.381], [-32.196, -2.596, 21.381], [-22.087, 1.398, 21.381], [-25.061, 0.999, 21.381], [-28.035, 0.599, 21.381], [-25.849, -5.259, 23.748], [-28.823, -5.659, 23.748], [-20.5, 0.733, 23.748], [-18.714, -1.664, 23.748], [-21.688, -2.064, 23.748], [-24.662, -2.463, 23.748], [-27.636, -2.862, 23.748], [-30.61, -3.262, 23.748], [-33.583, -3.661, 23.748], [-23.474, 0.333, 23.748], [-26.448, -0.066, 23.748], [-29.422, -0.466, 23.748], [-24.062, -7.656, 23.748], [-27.036, -8.055, 23.748], [-25.261, 2.73, 23.748], [-19.901, -4.46, 23.748], [-22.875, -4.86, 23.748]]}, "structure_relaxed_by_DFT": {"cell_angstrom": [[-8.334, 6.791, 0.0], [-11.296, -6.791, 0.0], [0.0, 0.0, 29.249]], "elements": ["Pd", "Pd", "Pd", "Si", "Si", "Si", "Pd", "Pd", "Pd", "Si", "Si", "Si", "Si", "Si", "Si", "Pd", "Pd", "Pd", "Si", "Si", "Si", "Pd", "Pd", "Pd", "Pd", "Pd", "Pd", "Si", "Si", "Si", "Pd", "Pd", "Pd", "Si", "Si", "Si", "Si", "Si", "Si", "Pd", "Pd", "Pd", "Si", "Si", "Si", "Pd", "Pd", "Pd", "Pd", "Pd", "Pd", "Si", "Si", "Si", "Pd", "Pd", "Pd", "Si", "Si", "Si", "Si", "Si", "Si", "Pd", "Pd", "Pd", "Si", "Si", "Si", "Pd", "Pd", "Pd", "Pd", "Pd", "Pd", "Si", "Si", "Si", "Pd", "Pd", "Pd", "Si", "Si", "Si", "Si", "Si", "Si", "Pd", "Pd", "Pd", "Si", "Si", "Si", "Pd", "Pd", "Pd", "Au", "Au", "Au", "Au", "Au", "Au", "Au", "Au", "Au", "Au", "Au", "Au", "Au", "Au", "Au", "Au", "Au", "Au", "Au", "Au", "Au", "Au", "Au", "Au", "Au", "Au", "Au", "Au", "Au", "Au", "Au", "Au", "Au", "Au", "Au", "Au", "Au", "Au", "Au", "Au", "Au", "Au", "Au", "Au", "Au", "Au", "Au", "Au", "Au", "Au", "Au", "Au", "Au", "Au", "Au", "Au", "Au", "Au", "Au", "Au", "Au", "Au", "Au", "Au", "Au", "Au", "Au", "Au"], "positions_angstrom": [[-9.966, 3.592, 5.5], [-14.719, -3.199, 5.5], [-8.176, -3.199, 5.5], [-12.259, 2.995, 5.893], [-5.716, 2.995, 5.893], [-10.469, -3.795, 5.893], [-5.648, -2.023, 6.27], [-7.438, 4.768, 6.27], [-12.191, -2.023, 6.27], [-9.846, 5.844, 6.107], [-14.599, -0.947, 6.107], [-8.056, -0.947, 6.107], [-3.894, -0.324, 6.26], [-16.981, -0.324, 6.26], [-10.438, -0.324, 6.26], [-12.944, 0.726, 6.483], [-6.4, 0.726, 6.483], [-11.153, -6.065, 6.483], [-8.193, 2.385, 6.56], [-12.946, -4.406, 6.56], [-14.737, 2.385, 6.56], [-10.559, 1.803, 7.497], [-4.016, 1.803, 7.497], [-8.769, -4.987, 7.497], [-11.541, 4.532, 7.792], [-16.294, -2.258, 7.792], [-9.751, -2.258, 7.792], [-5.583, -2.695, 8.524], [-7.373, 4.095, 8.524], [-12.126, -2.695, 8.524], [-9.14, 5.825, 8.733], [-13.892, -0.966, 8.733], [-7.349, -0.966, 8.733], [-3.205, -0.075, 8.867], [-16.292, -0.075, 8.867], [-9.749, -0.075, 8.867], [-12.322, 0.869, 8.886], [-5.778, 0.869, 8.886], [-10.531, -5.921, 8.886], [-8.184, 1.796, 9.082], [-12.938, -4.995, 9.082], [-14.728, 1.796, 9.082], [-9.938, 3.502, 9.277], [-14.691, -3.289, 9.277], [-8.147, -3.289, 9.277], [-12.345, 3.022, 10.056], [-5.802, 3.022, 10.056], [-10.555, -3.769, 10.056], [-4.96, -1.044, 10.368], [-18.037, -1.038, 10.341], [-11.485, -1.031, 10.345], [-9.141, 5.315, 11.15], [-13.908, -1.507, 11.134], [-7.336, -1.484, 11.169], [-9.105, 0.228, 11.345], [-2.59, 0.218, 11.326], [-15.672, 0.227, 11.352], [-11.487, 1.138, 11.486], [-5.002, 1.132, 11.527], [-9.752, -5.652, 11.493], [-7.548, 2.119, 11.545], [-12.314, -4.681, 11.515], [-14.096, 2.105, 11.534], [-9.957, 2.987, 11.693], [-14.727, -3.82, 11.699], [-8.176, -3.808, 11.702], [-11.748, 4.687, 11.914], [-16.509, -2.124, 11.873], [-9.946, -2.099, 11.899], [-5.814, -2.577, 12.768], [-7.624, 4.264, 12.73], [-12.356, -2.541, 12.688], [-6.76, 0.279, 12.961], [-11.516, -6.517, 12.896], [-13.219, 0.209, 12.835], [-2.638, -0.291, 13.786], [-15.728, -0.334, 13.747], [-9.141, -0.317, 13.817], [-10.882, 1.361, 13.942], [-4.371, 1.382, 13.951], [-17.486, 1.362, 13.888], [-13.274, 2.261, 14.225], [-6.853, 2.338, 14.382], [-11.616, -4.537, 14.455], [-9.298, 3.148, 14.268], [-13.952, -3.792, 14.251], [-7.529, -3.693, 14.295], [-11.716, 4.118, 14.236], [-5.182, 4.141, 14.183], [-9.937, -2.707, 14.19], [-5.103, -0.866, 14.649], [-18.186, -0.876, 14.567], [-11.615, -0.928, 14.519], [-9.224, 5.432, 14.931], [-13.998, -1.498, 14.837], [-7.407, -1.448, 14.937], [-26.244, -5.619, 15.672], [-28.93, -5.832, 16.714], [-20.557, 0.837, 16.602], [-18.606, -1.721, 16.847], [-22.012, -2.271, 16.882], [-24.92, -2.29, 16.724], [-27.798, -3.219, 16.767], [-30.68, -3.333, 16.704], [-33.602, -3.6, 16.745], [-23.416, 0.334, 16.561], [-26.367, 0.232, 16.911], [-29.185, -0.219, 16.443], [-23.636, -7.518, 16.822], [-27.052, -8.091, 16.869], [-25.151, 2.74, 16.582], [-19.854, -4.301, 16.526], [-23.489, -4.716, 16.532], [-24.31, -5.892, 18.968], [-27.198, -6.251, 18.955], [-30.28, -6.746, 19.017], [-17.078, -2.361, 19.053], [-20.192, -2.723, 18.971], [-23.223, -3.228, 19.043], [-26.11, -3.528, 18.962], [-29.084, -4.009, 19.028], [-32.033, -4.315, 19.0], [-21.905, -0.29, 18.921], [-24.832, -0.695, 19.045], [-27.869, -1.116, 18.892], [-30.668, -1.524, 19.034], [-25.322, -8.633, 18.984], [-23.693, 2.047, 18.959], [-26.722, 1.815, 19.032], [-21.339, -5.502, 18.823], [-22.674, -6.59, 21.235], [-25.648, -6.989, 21.235], [-28.622, -7.388, 21.235], [-15.539, -2.994, 21.235], [-18.513, -3.394, 21.235], [-21.487, -3.793, 21.235], [-24.461, -4.193, 21.235], [-27.435, -4.592, 21.235], [-30.409, -4.992, 21.235], [-20.3, -0.997, 21.235], [-23.274, -1.397, 21.235], [-26.248, -1.796, 21.235], [-29.221, -2.196, 21.235], [-32.195, -2.595, 21.235], [-22.086, 1.4, 21.235], [-25.06, 1.0, 21.235], [-28.034, 0.601, 21.235], [-25.848, -5.258, 23.602], [-28.822, -5.658, 23.602], [-20.499, 0.734, 23.602], [-18.713, -1.663, 23.602], [-21.687, -2.062, 23.602], [-24.661, -2.462, 23.602], [-27.635, -2.861, 23.602], [-30.608, -3.261, 23.602], [-33.582, -3.66, 23.602], [-23.473, 0.334, 23.602], [-26.447, -0.065, 23.602], [-29.421, -0.465, 23.602], [-24.061, -7.655, 23.602], [-27.035, -8.054, 23.602], [-25.26, 2.731, 23.602], [-19.9, -4.459, 23.602], [-22.874, -4.858, 23.602]]}, "notes_on_the_results": {"warnings": ["To fit the cell, the film's area is enlarged by over 5%. The metal's surface energy is that strained film's. The comparison with measurements used unstrained ones, so it doesn't test this one.", "The work to part, the contact angle and any cap on the work of adhesion are the strained film's too. A thick film or a drop would shed the strain, and its values would need a less strained cell."]}, "run_times": ["search of a film's placings with PET-MAD (164 atoms): 144 s on 16 vCPUs (AMD EPYC).", "r²SCAN+rVV10 relaxation of a slab, 5 runs (68 to 164 atoms): 88 to 1,178 s each on 16 vCPUs (AMD EPYC).", "r²SCAN+rVV10 relaxation of a metal's crystal and slab, 4 runs (8 atoms): 19 to 54 s each on 16 vCPUs (AMD EPYC, Intel Xeon)."]}